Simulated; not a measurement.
{"formula": "SnS2", "space_group": "R-3m", "property": "refractive index and optical absorption", "method": {"name": "r²SCAN+rVV10 by independent particles, moved to HSE06's gap, without excitons, local fields, phonons or spin–orbit coupling", "program": "dft", "known_error": "In our tests on 54 crystals with direct gaps over 1.2 eV, it missed the refractive index measured below the gap by 3% on average, while Abbe numbers were about a quarter too high, and absorption near the edge was often only half the measured."}, "notes": ["Local fields would lower the index and the absorption most for light polarised perpendicular to its layers. In our tests on four layered semiconductors, that index less the one within the layers was 0.2 to 0.6 too high, so a large birefringence may be half the real one, and a small one many times too small or of the wrong sign.", "The onsets share the error of HSE06's gap. In our tests on 150 semiconductors to which it gave 1 to 4 eV, HSE06 missed the measured gap by 0.3 eV on average, and was up to about 1 eV too narrow in ionic ones.", "Coordinates of k are in the reciprocal axes of the conventional cell.", "The remaining notes are on the crystal's structure and ground state.", "A crystal with this formula and space group has been made, but this one began from another, predicted structure, and needn't have the same arrangement of atoms.", "The gap in r²SCAN+rVV10 is typically 20 to 30% too narrow, by our tests."], "values": {"refractive_index_at_long_wavelengths": 2.62, "electronic_permittivity": 6.88, "refractive_index_at_589_nm": 2.81, "refractive_index_at_589_nm_by_polarisation": {"across c": 2.85, "along c": 2.73}, "birefringence_at_long_wavelengths": 0.136, "birefringence_at_589_nm": 0.127, "abbe_number": null, "onset_of_direct_absorption_at_1_per_μm_eV": 2.56, "onset_above_band_gap_eV": 0.39, "onset_of_direct_absorption_at_10_per_μm_eV": 3.38, "direct_absorption_at_589_nm_per_μm": 0, "efficiency_of_an_ideal_solar_cell_0.5_μm_thick_by_direct_absorption_percent": 9.4}, "measured": ["Measured on SnS2 (P-3m1): electronic permittivity 5.7 (along c).", "Measured on SnS2 (P-3m1): electronic permittivity 7.6 (in the basal plane, infrared reflectivity).", "Measured on SnS2 (P-3m1): electronic permittivity 7.6 (in the basal plane).", "Measured on SnS2 (P-3m1): refractive index 2.85 (at 589 nm, middle principal value).", "Measured on SnS2 (CdI2 type, P-3m1): refractive index 2.72 (single crystal, at 2100 nm, in the basal plane, 300 K, reflectivity).", "Measured on SnS2 (P-3m1): refractive index 2.16 (along c).", "Measured on SnS2 (P-3m1): refractive index 2.85 (in the basal plane).", "Measured on SnS2 (CdI2 type, P-3m1): size of the birefringence 0.69 (single crystal, at 690 nm)."], "structure": {"cell": {"a": 3.661, "c": 35.928}, "sites": [["Sn", "6c", 0, 0, 0.0829], ["S", "6c", 0, 0, 0.2097], ["S", "6c", 0, 0, 0.3755]], "relaxed_in": "r²SCAN+rVV10", "starting_structure": "a calculated one from the Open Quantum Materials Database"}, "ground_state": {"method": "r²SCAN+rVV10", "program": "dft", "energy_above_hull_meV_per_atom": 0, "magnetic_order": "none"}, "notes_on_the_results": {"notes": ["Every transition is moved up by 0.54 eV, which makes the least direct gap 2.48 eV, as in HSE06. The band gap in HSE06 is 2.17 eV, and without phonons nothing is absorbed between the two.", "The transition across r²SCAN+rVV10's least direct gap, at a point near k = (0, 0.47, 0.39), is weak: its Kane energy 2|p|²/m is 0.02 eV, as a mean over polarisations (0.03 across c and 0.00 along c). The first transition at that point whose mean Kane energy is 1 eV or more lies 1.66 eV higher.", "Some polarisation reaches 1 per μm at 2.53 eV, and at 2.64 eV all of them do, a spread of 0.11 eV. By axis, it is first reached at 2.64 eV across c and 2.53 eV along c.", "Up to 9 eV, the mean ε₂, smoothed, has peaks of 12 at 5.1 eV and 13 at 6.5 eV.", "The mean index rises by 0.2259 from 656 to 486 nm, for an Abbe number of 8.0, which doesn't count, since the crystal absorbs at or near those wavelengths.", "Sunlight (AM1.5G) offers 11.1 mA/cm² above the band gap of 2.17 eV, of which a film 500 nm thick on a mirror, with no reflection at its front, absorbs 5.5 by direct transitions. With only the radiative loss of a perfect absorber with that gap, a film's efficiency would be 9.4%. With so indirect a gap a real film also absorbs with a phonon's help, as silicon does, and could be far more efficient."]}, "run_times": {"this_property": ["HSE06 single point with band energies (6 atoms, 100 k-points, bands at 4 k-points): 14 s on 16 vCPUs (AMD EPYC).", "r²SCAN+rVV10 single point with independent-particle optics, 2 runs (6 atoms, 128 k-points): 11 s (1 k-point for the optics, 11 empty bands) and 91 s (27 empty bands) on 4 vCPUs (AMD EPYC).", "Together these used 11 vCPU-minutes."]}}